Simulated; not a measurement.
{"formula": "C16H20O3S", "space_group": "Cc", "property": "refractive index and optical absorption", "method": {"name": "r²SCAN+rVV10 by independent particles, moved to HSE06's gap, without excitons, local fields, phonons or spin–orbit coupling", "program": "dft", "known_error": "In our tests on three crystals of molecules or rare-gas atoms the refractive index was 6 to 9% too high, partly because their relaxed cells are denser than the measured ones."}, "notes": ["Local fields, which are strong in a molecule or a molecular ion, would lower the index most along its bonds, and can halve the birefringence, though they hardly changed a carbonate's.", "The onsets rest on HSE06's gap, which is too narrow in such crystals, and leave out excitons, which lower a real edge and so take back much of that error, or reverse it. In our two tests, that gap lay 0.3 and 0.4 eV above the measured edge of absorption.", "Coordinates of k are in the reciprocal axes of the conventional cell.", "The remaining notes are on the crystal's structure and ground state.", "In a crystal of molecules, the gap in r²SCAN+rVV10 was typically 35 to 45% narrower than by G₀W₀ in our tests."], "values": {"refractive_index_at_long_wavelengths": 1.76, "electronic_permittivity": 3.1, "refractive_index_at_589_nm": 1.82, "refractive_index_at_589_nm_by_polarisation": {"along b": 1.69, "at 13° from a": 1.72, "at 19° from c": 2.03}, "birefringence_at_long_wavelengths": 0.273, "birefringence_at_589_nm": 0.335, "abbe_number": 16, "onset_of_direct_absorption_at_1_per_μm_eV": 3.72, "onset_above_band_gap_eV": 0.0, "onset_of_direct_absorption_at_10_per_μm_eV": 3.73, "direct_absorption_at_589_nm_per_μm": 0, "efficiency_of_an_ideal_solar_cell_0.5_μm_thick_by_direct_absorption_percent": 0.5}, "structure": {"cell": {"a": 5.503, "b": 15.476, "c": 17.063, "beta": 96.19}, "sites": [["C", "4a", 0, -0.0008, 0], ["C", "4a", 0.0396, 0.058, 0.1331], ["C", "4a", 0.0835, 0.1211, 0.2639], ["C", "4a", 0.1095, 0.2706, 0.9674], ["C", "4a", 0.1236, 0.0044, 0.0741], ["C", "4a", 0.1509, 0.3367, 0.1043], ["C", "4a", 0.1683, 0.0665, 0.2088], ["C", "4a", 0.1743, 0.3983, 0.2415], ["C", "4a", 0.1939, 0.4, 0.5382], ["C", "4a", 0.2351, 0.3401, 0.673], ["C", "4a", 0.2472, 0.2704, 0.0495], ["C", "4a", 0.2843, 0.4518, 0.4826], ["C", "4a", 0.2873, 0.336, 0.1868], ["C", "4a", 0.2939, 0.3918, 0.3261], ["C", "4a", 0.3188, 0.394, 0.6144], ["C", "4a", 0.3633, 0.3322, 0.7458], ["H", "4a", -0.021, 0.3836, 0.2402], ["H", "4a", 0.0648, 0.042, 0.4552], ["H", "4a", 0.0266, 0.364, 0.5233], ["H", "4a", 0.0668, 0.3046, 0.6589], ["H", "4a", 0.1338, 0.332, 0.9379], ["H", "4a", 0.1612, 0.4014, 0.0785], ["H", "4a", 0.174, 0.219, 0.9312], ["H", "4a", 0.1909, 0.4646, 0.2204], ["H", "4a", 0.2343, 0.2063, 0.0761], ["H", "4a", 0.2902, 0.0324, 0.5883], ["H", "4a", 0.2832, 0.2706, 0.2113], ["H", "4a", 0.2901, 0.3258, 0.3488], ["H", "4a", 0.3379, 0.0317, 0.2231], ["H", "4a", 0.3003, 0.2912, 0.791], ["H", "4a", 0.3551, 0.1011, 0.3426], ["H", "4a", 0.4419, 0.2829, 0.0456], ["H", "4a", 0.4802, 0.3527, 0.1841], ["H", "4a", 0.4135, 0.2388, 0.4703], ["H", "4a", 0.4821, 0.4155, 0.3333], ["H", "4a", 0.4567, 0.1766, 0.6085], ["O", "4a", 0.1293, 0.456, 0.859], ["O", "4a", 0.2023, 0.1344, 0.336], ["O", "4a", 0.3869, 0.0843, 0.8902], ["S", "4a", 0.1244, 0.4553, 0.3879]], "relaxed_in": "r²SCAN+rVV10", "starting_structure": "a measured one from the Crystallography Open Database"}, "ground_state": {"method": "r²SCAN+rVV10", "program": "dft", "energy_above_hull_meV_per_atom": 134, "magnetic_order": "none"}, "notes_on_the_results": {"notes": ["Every transition is moved up by 0.69 eV, which makes the least direct gap 3.72 eV, as in HSE06. That is also its band gap.", "The transition across r²SCAN+rVV10's least direct gap, at the zone-boundary point k = (0.5, 0.5, 0), is weak: its Kane energy 2|p|²/m is 0.78 eV, as a mean over polarisations. That is summed over the 2 transitions within about 0.03 eV of the lowest. The first transition at that point whose mean Kane energy is 1 eV or more lies 0.73 eV higher. But absorption is strong just above that gap, so the transition across the least direct gap doesn't describe the edge.", "Some polarisation reaches 1 per μm at 3.72 eV, and each has done so by 4.42 eV. But they don't all reach it at once until 4.63 eV.", "Up to 11 eV, the mean ε₂, smoothed by 0.1 eV, has peaks of 7.6 at 4.6 eV, 2.8 at 5.3 eV and 0.97 at 7.6 eV.", "The remaining notes are on the crystal's structure and ground state.", "Its volume ends 5% smaller than in the measured structure from which it began. The calculation leaves out thermal and zero-point expansion."]}, "run_times": {"this_property": ["HSE06 single point with band energies (80 atoms, 12 k-points, bands at 3 k-points): 93 s on 32 vCPUs (Intel Xeon).", "r²SCAN+rVV10 single point with independent-particle optics (80 atoms, 24 k-points, 290 bands, k·p interpolation between the k-points): 2.1 min on 16 vCPUs (Intel Xeon).", "r²SCAN+rVV10 single point with independent-particle optics (80 atoms, 24 k-points, 1 k-point for the optics, 109 empty bands): 79 s on 16 vCPUs (Intel Xeon).", "Together these used 1.7 vCPU-hours."]}}